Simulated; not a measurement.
{"material": "AlN with Lu on 25% of the cation sites, stress-free", "series": ["AlN with 12 X on cation sites, in a cell of 48 formula units, stress-free: the element X changes", "AlN with n Lu on cation sites, in a cell of 48 formula units, stress-free: the number n changes"], "method": "Plane-wave PAW DFT in our DFT code, with static nuclei, in a neutral periodic cell of 48 formula units, Al36Lu12N48. Structures were searched with the learned potential PET-MAD, which also proposed the steps, and relaxed on r²SCAN+rVV10's forces at the k-point (¼, ¼, ¼). Values in r²SCAN, PBEsol and LDA are each relaxed again in that functional, on its own lattice, and HSE06's are single points on the r²SCAN+rVV10 structures. Energies, gaps and charges are taken on four k-points that include Γ, after a search for lower electronic states, which also tries spin in the main method, and in the others if the gap is narrow. A gap is between the last filled and the first empty level there, a defect's included. The smooth cutoff is centred at 570 eV, or 510 eV in HSE06. The cell's size and c/a are free, and it keeps its hexagonal or cubic shape. The cations are in one fixed quasi-random arrangement. Coordinations are Hoppe's effective ones, with their weighted bond lengths. The layered structure is the wurtzite's own cell, relaxed with each column's mean buckling held at zero, so it needn't be a minimum. Rock salt and zinc blende have a quasi-random arrangement of their own. Two cells' levels are lined up by the mean electrostatic potential at their N atoms. There is no vibrational, surface or interface energy.", "known_errors": ["The checks against measurements give mean differences, for r²SCAN+rVV10 unless another method is named. Our marks were set beforehand. A value's is in brackets, and changes between compositions or stresses have to be within 50% of their size, with 80% going the right way.", "The lattice constant a, against AlScN and GaScN films: 0.8% off on 13 values (mark 1%); the changes are 31% off; 9 of 9 go the right way. This met our marks.", "The ratio c/a, against AlScN, AlBN, GaScN and ZnMgO films: 0.9% off on 20 values (mark 1.5%); the changes are 33% off; 12 of 12 go the right way. This met our marks.", "The HSE06 gap, against AlScN, AlBN, AlYN and ZnMgO films: 12% off on 13 values (mark 10%); the changes are 39% off; 7 of 8 go the right way. This missed our marks.", "The dopant's share past which rock salt is lower than wurtzite, against where it first appears in films: 33% off on 4 values (mark 25%). This missed our marks. It's 49% against 35 to 40% in AlScN, 37% against 58% in ZnMgO, and 19% against 30% in AlCrN.", "Other dopants weren't checked, nor the effects of vacancies or strain.", "VASP's r²SCAN+rVV10 differs by 1% on 7 energies (of 339 meV per formula unit on average).", "In undoped crystals, on 33 energies (of 350 meV per formula unit on average), the differences from the RPA are 3% for r²SCAN+rVV10, 5% for r²SCAN, 9% for PBEsol, 6% for LDA and 4% for HSE06.", "A doped cell's stress-free phases are searched twice, the second time harder. So a lower form may remain.", "Another quasi-random arrangement of the dopants changed 36 energies between phases by 5% on average, and 27 meV per formula unit at most."], "energy_over_the_wurtzite_phase_meV_per_formula_unit": {"layered hexagonal (held flat)": {"r²SCAN+rVV10": 191.9, "r²SCAN": 201.9, "PBEsol": 152.4, "LDA": 149.2, "HSE06": 195.3, "methods_agree_on_the_sign": "yes"}, "rock salt": {"r²SCAN+rVV10": 293.9, "r²SCAN": 339.4, "PBEsol": 207.5, "LDA": 195.9, "HSE06": 308.6, "methods_agree_on_the_sign": "yes"}, "zinc blende": {"r²SCAN+rVV10": 105.6, "r²SCAN": 105.0, "PBEsol": 97.9, "LDA": 99.9, "HSE06": 112.8, "methods_agree_on_the_sign": "yes"}}, "lowest_of_these": {"r²SCAN+rVV10": "wurtzite", "r²SCAN": "wurtzite", "PBEsol": "wurtzite", "LDA": "wurtzite", "HSE06": "wurtzite"}, "changes": {"from": "AlN, stress-free", "the layered hexagonal (held flat) phase's energy over the wurtzite phase's, in meV per formula unit": {"r²SCAN+rVV10": -25.5, "r²SCAN": -25.5, "PBEsol": -32.3, "LDA": -32.0, "HSE06": -20.6, "methods_agree_on_the_sign": "yes"}, "the rock salt phase's energy over the wurtzite phase's, in meV per formula unit": {"r²SCAN+rVV10": -7.0, "r²SCAN": -2.8, "PBEsol": -1.2, "LDA": 1.9, "HSE06": 18.2, "methods_agree_on_the_sign": "no"}, "the zinc blende phase's energy over the wurtzite phase's, in meV per formula unit": {"r²SCAN+rVV10": 57.7, "r²SCAN": 56.7, "PBEsol": 53.4, "LDA": 54.8, "HSE06": 60.5, "methods_agree_on_the_sign": "yes"}, "the wurtzite phase's gap, in eV": {"r²SCAN+rVV10": -1.14, "r²SCAN": -1.13, "PBEsol": -0.94, "LDA": -1.13, "HSE06": -1.13, "methods_agree_on_the_sign": "yes"}, "the wurtzite phase's last filled and first empty levels, in eV": {"HSE06": [0.18, -0.95]}}, "phases": {"wurtzite": {"search": "PET-MAD relaxed 51 starts, of which 51 kept this phase, and r²SCAN+rVV10 refined 2.", "r²SCAN+rVV10": {"a_A": 3.259, "c_A": 5.076, "c_over_a": 1.558, "mean_u": 0.3897, "least_and_most_buckling_of_a_column_A": [0.26, 0.68], "volume_per_cation_site_A3": 23.34, "by_element": {"Al": {"coordination": 4.0, "bond_A": 1.909, "bader_charge_e": 2.49}, "Lu": {"coordination": 4.0, "bond_A": 2.163, "bader_charge_e": 1.93}, "N": {"coordination": 3.7, "bond_A": 1.941, "bader_charge_e": -2.35}}}, "r²SCAN": {"a_A": 3.263, "c_A": 5.088}, "PBEsol": {"a_A": 3.265, "c_A": 5.074}, "LDA": {"a_A": 3.239, "c_A": 5.028}, "gap_eV": {"r²SCAN+rVV10": 3.75, "r²SCAN": 3.77, "PBEsol": 3.17, "LDA": 3.29, "HSE06": 4.5}}, "layered hexagonal (held flat)": {"r²SCAN+rVV10": {"a_A": 3.432, "c_A": 4.378, "c_over_a": 1.276, "mean_u": 0.5, "least_and_most_buckling_of_a_column_A": [0.0, 0.0], "volume_per_cation_site_A3": 22.33, "by_element": {"Al": {"coordination": 4.3, "bond_A": 1.967, "bader_charge_e": 2.51}, "Lu": {"coordination": 4.8, "bond_A": 2.183, "bader_charge_e": 1.93}, "N": {"coordination": 4.2, "bond_A": 2.005, "bader_charge_e": -2.36}}}, "r²SCAN": {"a_A": 3.437, "c_A": 4.388}, "PBEsol": {"a_A": 3.441, "c_A": 4.367}, "LDA": {"a_A": 3.414, "c_A": 4.324}, "gap_eV": {"r²SCAN+rVV10": 2.24, "r²SCAN": 2.28, "PBEsol": 1.81, "LDA": 1.72, "HSE06": 3.05}, "last_filled_and_first_empty_levels'_shifts_from_the_wurtzite_phase_eV": {"HSE06": [1.25, -0.19]}}, "rock salt": {"search": "PET-MAD relaxed 51 starts, of which 51 kept this phase, and r²SCAN+rVV10 refined 2.", "r²SCAN+rVV10": {"a_A": 4.259, "volume_per_cation_site_A3": 19.31, "by_element": {"Al": {"coordination": 5.6, "bond_A": 2.066, "bader_charge_e": 2.52}, "Lu": {"coordination": 5.8, "bond_A": 2.234, "bader_charge_e": 1.94}, "N": {"coordination": 5.5, "bond_A": 2.097, "bader_charge_e": -2.37}}}, "r²SCAN": {"a_A": 4.267}, "PBEsol": {"a_A": 4.26}, "LDA": {"a_A": 4.224}, "gap_eV": {"r²SCAN+rVV10": 2.21, "r²SCAN": 2.27, "PBEsol": 1.67, "LDA": 1.56, "HSE06": 3.05}, "last_filled_and_first_empty_levels'_shifts_from_the_wurtzite_phase_eV": {"HSE06": [1.02, -0.44]}}, "zinc blende": {"search": "PET-MAD relaxed 51 starts, of which 51 kept this phase, and r²SCAN+rVV10 refined 2.", "r²SCAN+rVV10": {"a_A": 4.546, "volume_per_cation_site_A3": 23.48, "by_element": {"Al": {"coordination": 4.0, "bond_A": 1.914, "bader_charge_e": 2.48}, "Lu": {"coordination": 4.0, "bond_A": 2.151, "bader_charge_e": 1.9}, "N": {"coordination": 3.7, "bond_A": 1.944, "bader_charge_e": -2.34}}}, "r²SCAN": {"a_A": 4.553}, "PBEsol": {"a_A": 4.551}, "LDA": {"a_A": 4.513}, "gap_eV": {"r²SCAN+rVV10": 3.33, "r²SCAN": 3.37, "PBEsol": 2.82, "LDA": 2.83, "HSE06": 4.08}, "last_filled_and_first_empty_levels'_shifts_from_the_wurtzite_phase_eV": {"HSE06": [-0.12, -0.54]}}}, "r²SCAN+rVV10_structure_of_the_wurtzite_phase": {"cell_A": [[9.776, 0.0, 0.0], [0.0, 11.288, 0.0], [0.0, 0.0, 10.152]], "fractional_positions": {"Al": "0.9991 0.0057 0.9984; 0.1587 0.2526 0.0029; 0.9972 0.1621 0.2503; 0.1600 0.4119 0.2458; 0.9907 0.0023 0.5027; 0.1469 0.2553 0.4996; 0.9920 0.1698 0.7510; 0.1533 0.4156 0.7534; 0.9989 0.4992 0.9961; 0.0027 0.6725 0.2553; 0.1522 0.9215 0.2612; 0.9920 0.4980 0.5053; 0.1512 0.7545 0.5065; 0.9867 0.6634 0.7454; 0.1550 0.9201 0.7461; 0.3271 0.1762 0.2666; 0.5059 0.4075 0.2615; 0.5124 0.2474 0.4956; 0.3323 0.4942 0.0085; 0.5037 0.7481 0.9959; 0.5110 0.9230 0.2617; 0.5145 0.7513 0.5081; 0.5079 0.9111 0.7438; 0.8373 0.2471 0.9970; 0.6729 0.1588 0.2624; 0.6781 0.9962 0.5047; 0.8342 0.2495 0.5061; 0.6780 0.1630 0.7435; 0.8393 0.4167 0.7531; 0.6663 0.5025 0.9966; 0.8379 0.7474 0.9964; 0.8409 0.9193 0.2545; 0.6803 0.5025 0.5085; 0.8343 0.7507 0.5039; 0.6803 0.6716 0.7534; 0.8426 0.9144 0.7469", "Lu": "0.1479 0.7513 0.9924; 0.3319 0.9983 0.0107; 0.5066 0.2554 0.0094; 0.3327 0.9941 0.4821; 0.3247 0.1649 0.7345; 0.5073 0.4167 0.7373; 0.3328 0.6731 0.2428; 0.3242 0.4942 0.4826; 0.3314 0.6714 0.7427; 0.6763 0.9932 0.9926; 0.8400 0.4123 0.2430; 0.6707 0.6719 0.2411", "N": "0.9997 0.0037 0.1899; 0.1592 0.2477 0.1938; 0.9931 0.1636 0.4397; 0.1337 0.4091 0.4296; 0.9962 0.0080 0.6897; 0.1374 0.2603 0.6856; 0.9988 0.1691 0.9411; 0.1630 0.4165 0.9453; 0.0200 0.5160 0.1816; 0.1512 0.7660 0.2035; 0.9952 0.6625 0.4453; 0.1375 0.9111 0.4447; 0.9975 0.5008 0.6935; 0.1384 0.7583 0.6968; 0.9751 0.6505 0.9287; 0.1514 0.9312 0.9304; 0.3307 0.0051 0.2362; 0.5034 0.2415 0.2246; 0.3261 0.1915 0.4564; 0.5253 0.4122 0.4517; 0.3324 0.9753 0.6972; 0.5203 0.2348 0.6814; 0.3194 0.1783 0.9476; 0.4992 0.4342 0.9467; 0.3352 0.4761 0.2063; 0.5015 0.7772 0.1790; 0.3323 0.6900 0.4660; 0.5278 0.9075 0.4450; 0.3107 0.4887 0.6907; 0.5258 0.7518 0.6916; 0.3412 0.6579 0.9674; 0.4995 0.9001 0.9265; 0.6724 0.9997 0.2078; 0.8319 0.2291 0.1854; 0.6757 0.1606 0.4491; 0.8329 0.4137 0.4565; 0.6761 0.9968 0.6967; 0.8340 0.2526 0.6933; 0.6839 0.1727 0.9277; 0.8340 0.4135 0.9496; 0.6506 0.4896 0.1822; 0.8545 0.7616 0.1846; 0.6727 0.6639 0.4535; 0.8361 0.9139 0.4441; 0.6925 0.5128 0.6957; 0.8352 0.7541 0.6901; 0.6710 0.6684 0.9492; 0.8581 0.9044 0.9333"}}, "run_times": ["one phase's search with PET-MAD, and its r²SCAN+rVV10 relaxations in our DFT code, 3 runs (96 atoms): 174 to 282 s each on 4 vCPUs (AMD EPYC).", "one phase's search with PET-MAD, and its r²SCAN+rVV10 relaxations in our DFT code, 3 runs (96 atoms): 211 to 258 s each on 8 vCPUs (AMD EPYC).", "one route's r²SCAN+rVV10 relaxations and elastic bands in our DFT code, with starts and steps from PET-MAD (96 atoms): 892 s on 4 vCPUs (AMD EPYC).", "r²SCAN+rVV10 single points in our DFT code, with a search for lower electronic states and Bader charges (96 atoms): 291 s on 16 vCPUs (AMD EPYC).", "the phases, bands and saddle relaxed again in r²SCAN, in our DFT code, with steps from PET-MAD (96 atoms): 577 s on 8 vCPUs (AMD EPYC).", "r²SCAN single points in our DFT code, with a search for lower electronic states (96 atoms): 75 s on 16 vCPUs (AMD EPYC).", "the phases, bands and saddle relaxed again in PBEsol, in our DFT code, with steps from PET-MAD (96 atoms): 314 s on 8 vCPUs (AMD EPYC).", "PBEsol single points in our DFT code, with a search for lower electronic states (96 atoms): 46 s on 16 vCPUs (AMD EPYC).", "the phases, bands and saddle relaxed again in LDA, in our DFT code, with steps from PET-MAD (96 atoms): 436 s on 8 vCPUs (AMD EPYC).", "LDA single points in our DFT code, with a search for lower electronic states (96 atoms): 49 s on 16 vCPUs (AMD EPYC).", "HSE06 single points in our DFT code, with a search for lower electronic states (96 atoms): 42 s on one H200."]}